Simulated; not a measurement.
{"subject": "Segregation of Cu in place of Co to the coincidence interface of Si-terminated CoSi2(111) with N-terminated WC-type TaN(0001)", "series": ["Guests in place of Co at the coincidence interface of Si-terminated CoSi2(111) with N-terminated WC-type TaN(0001), in which the guest changes", "Cu in place of Co at the interfaces of CoSi2 (fluorite), in which the other material or the faces that meet changes"], "method": "Plane-wave PAW r²SCAN, at a cutoff of 510 eV, with no spin–orbit coupling, zero-point energy or entropy. The periodic cell has 189 sites and one guest for every 0.86 nm² of the interface, 9.9 Å from its images. Its size is fixed, and its second interface, whose atoms are held, is 15.2 Å away across the CoSi2. The learned potential PET-MAD proposed forms at the interface from 51 starts. r²SCAN relaxed 8 of those forms, mostly the likeliest to be lowest. The perfect crystal, in a cell of 96 sites, was searched likewise. Throughout, the perfect crystal included, the guest replaces one Co atom. It may prefer another sort of site, which isn't compared here. A guest beside a vacancy wasn't tried, and a large one may lie lower there. Nor was it tried on the sites of the TaN or inside that, where it may lie lower. Relaxations ran to 0.015 eV/Å, looser than the program's default, on 4 k-points with a Gaussian smearing of 0.25 eV. Each energy is a single point on 28 k-points, at a smearing of 0.15 eV, with a search for lower electronic states, extrapolated to no smearing. In those the program solves a few k-points and interpolates to the rest, which isn't its default, and the search's trials take a coarser mesh. The other cells' meshes are about as dense. The other methods are such single points on r²SCAN's lowest structures, scaled to their own volume of CoSi2: PBEsol (480 eV, lengths × 0.9993) and RPBE (480 eV, lengths × 1.0144). Neighbours are an element's atoms up to 1.25 times as far as its nearest. A segregation energy is a form's energy less that of the guest's lowest form in the perfect crystal, so a negative one means that the interface binds it. Whether the guest would dissolve or precipitate isn't tested.", "known_errors": "In our tests on 6 cases at interfaces, twice the area moved the lowest segregation energy by 0.04 eV on average (8% of the mean size, and at most 0.11 eV), and the change in the work of separation by 0.07 eV on average (8% of the mean size, and at most 0.18 eV). Harder searches on other potentials found a form over 0.05 eV lower, in the bulk or at the interface, in none of 20 random cases, and on the faces in 4 of 20. None of those tests had a compound wire or SiO2. ", "lab_check": "Too few measurements could be compared to pass or fail our segregation energies at interfaces. Against the only one, a loosely measured enthalpy at Al's interface with Al₂O₃, r²SCAN bound the guest too weakly, by 57% of the measured size.", "clean_interface": {"method": "r²SCAN", "surface_cells_of_wire_and_partner": [7, 12], "angle_between_their_shortest_lattice_vectors_deg": 10.9, "wire_strain_percent": 0, "partner_principal_strains_percent": [-2.2, -2.2], "wire_thickness_A": 15.2, "partner_thickness_A": 9.9, "wire_atoms_in_a_full_layer": 21, "wire_atoms_added_at_the_interface": 0, "wires_outer_layers": [{"atoms": 21, "spacing_from_the_partners_first_layer_A": 2.14}], "pairs_across_the_interface": {"Co-N": {"shortest_A": 2.03, "within_2.36_A": {"pairs_per_nm2": 7.0, "mean_A": 2.12}}, "Co-Ta": {"shortest_A": 3.08, "within_3.55_A": {"pairs_per_nm2": 3.5, "mean_A": 3.29}}, "Si-N": {"shortest_A": 1.7, "within_2.18_A": {"pairs_per_nm2": 14.0, "mean_A": 1.8}}, "Si-Ta": {"shortest_A": 2.53, "within_3.37_A": {"pairs_per_nm2": 12.8, "mean_A": 3.0}}}, "a_layer_of_the_wire": "It has 3 planes, over which its values are means. The outermost plane is 1.38 Å from the partner's first layer.", "work_of_parting_one_layer_within_the_wire_J_m2": 3.07, "found_by": "learned potentials' searches over translations and the number of the wire's formula units, with the lowest forms relaxed in r²SCAN. The orientation and termination were chosen, and the interface was kept sharp."}, "in_the_perfect_crystal": [{"form": "in place of Co", "r²SCAN": {"site_without_the_guest": {"neighbours": "8 Si at a mean 2.30 Å", "Voronoi_volume_A3": 10.6}, "guest_to_neighbours_A": {"Si": [2.37, 2.37, 2.37, 2.37, 2.37, 2.37, 2.38, 2.38]}, "guest_Voronoi_volume_A3": 11.6, "largest_move_of_the_host_A": 0.08, "guest_Bader_charge_e": -0.86}}], "at_the_interface": [{"form": "in place of Co, 1.1 Å from the plane", "such_places_per_nm2": 1.17, "r²SCAN": {"site_without_the_guest": {"neighbours": "2 N at a mean 2.29 Å and 7 Si at a mean 2.40 Å", "Voronoi_volume_A3": 10.8}, "guest_to_neighbours_A": {"N": [2.35, 2.66], "Si": [2.37, 2.39, 2.39, 2.42, 2.43, 2.49, 2.58]}, "guest_Voronoi_volume_A3": 11.9, "largest_move_of_the_host_A": 0.18, "guest_Bader_charge_e": -0.28, "segregation_energy_eV": -0.2}}, {"form": "in place of Co, 1.5 Å from the plane", "such_places_per_nm2": 1.17, "r²SCAN": {"site_without_the_guest": {"neighbours": "1 N at a mean 2.19 Å and 7 Si at a mean 2.32 Å", "Voronoi_volume_A3": 10.8}, "guest_to_neighbours_A": {"N": [2.23], "Si": [2.37, 2.37, 2.4, 2.4, 2.42, 2.42, 2.44]}, "guest_Voronoi_volume_A3": 11.8, "largest_move_of_the_host_A": 0.14, "guest_Bader_charge_e": -0.34, "segregation_energy_eV": -0.15}}, {"form": "in place of Co, 1.9 Å from the plane", "such_places_per_nm2": 1.17, "r²SCAN": {"site_without_the_guest": {"neighbours": "7 Si at a mean 2.28 Å and 4 Co at a mean 3.48 Å", "Voronoi_volume_A3": 11.5}, "guest_to_neighbours_A": {"Si": [2.28, 2.29, 2.35, 2.38, 2.39, 2.41, 2.44], "N": [2.93, 2.94, 3.39, 3.59]}, "guest_Voronoi_volume_A3": 12.4, "largest_move_of_the_host_A": 0.26, "guest_Bader_charge_e": -0.66, "segregation_energy_eV": -0.12}}, {"form": "in place of Co, 1.0 Å from the plane", "such_places_per_nm2": 1.17, "r²SCAN": {"site_without_the_guest": {"neighbours": "2 N at a mean 2.17 Å and 6 Si at a mean 2.40 Å", "Voronoi_volume_A3": 10.7}, "guest_to_neighbours_A": {"N": [2.15, 2.43], "Si": [2.35, 2.4, 2.41, 2.49, 2.58, 2.62, 2.77]}, "guest_Voronoi_volume_A3": 11.9, "largest_move_of_the_host_A": 0.25, "guest_Bader_charge_e": -0.09, "segregation_energy_eV": -0.1}}, {"form": "in place of Co, 2.1 Å from the plane (the roomiest site)", "such_places_per_nm2": 1.17, "r²SCAN": {"site_without_the_guest": {"neighbours": "7 Si at a mean 2.28 Å", "Voronoi_volume_A3": 11.6}, "guest_to_neighbours_A": {"Si": [2.26, 2.31, 2.31, 2.33, 2.36, 2.38, 2.4], "N": [3.07, 3.11, 3.19]}, "guest_Voronoi_volume_A3": 12.3, "largest_move_of_the_host_A": 0.19, "guest_Bader_charge_e": -0.69, "segregation_energy_eV": -0.01}}, {"form": "in place of Co, 1.4 Å from the plane", "such_places_per_nm2": 1.17, "r²SCAN": {"site_without_the_guest": {"neighbours": "1 N at a mean 2.04 Å and 7 Si at a mean 2.34 Å", "Voronoi_volume_A3": 10.6}, "guest_to_neighbours_A": {"N": [2.13], "Si": [2.32, 2.34, 2.36, 2.38, 2.44, 2.48, 2.56]}, "guest_Voronoi_volume_A3": 11.7, "largest_move_of_the_host_A": 0.21, "guest_Bader_charge_e": -0.39, "segregation_energy_eV": 0.12}}, {"form": "in place of Co, 1.3 Å from the plane (the tightest site)", "such_places_per_nm2": 1.17, "r²SCAN": {"site_without_the_guest": {"neighbours": "1 N at a mean 2.03 Å and 7 Si at a mean 2.30 Å", "Voronoi_volume_A3": 10.2}, "guest_to_neighbours_A": {"N": [2.06], "Si": [2.34, 2.35, 2.36, 2.38, 2.42, 2.44, 2.45]}, "guest_Voronoi_volume_A3": 11.3, "largest_move_of_the_host_A": 0.15, "guest_Bader_charge_e": -0.42, "segregation_energy_eV": 0.23}}], "lowest_form": {"segregation_energy_eV": {"r²SCAN": -0.2, "PBEsol": -0.23, "RPBE": -0.31}, "agreement": "The methods agree on the sign. In r²SCAN, PBEsol and RPBE the interface binds the guest. They span 0.11 eV, or 35% of the largest."}, "cohesion": {"method": "The cell is parted between its two materials by 13 Å of vacuum, with a dipole correction, and relaxed. The change in the work of separation is the guest's energy on the faces less that in its lowest form at the interface (Rice and Wang's measure), so a positive one strengthens it and a negative one embrittles it. This is ideal brittle parting, with no plasticity, and it matters only as far as the guest gathers there. r²SCAN relaxed 2 of the potential's forms on the faces. The two materials stay joined at the cell's second interface.", "lab_check": "This sort missed its lab check, of the sign of a guest's effect on adhesion. With the guest in the lowest form that counted on either face, r²SCAN (in some cases r²SCAN+rVV10) had the right sign in 12 of 13 cases where it lowers a measured adhesion, and in 6 of 11 where it raises one (3 of 11 before we found values on oxides' faces unsound, and stopped counting them). With the guest kept on the wire's face those were 9 of 13 and 9 of 11. Most of the measurements are loose, and a bare face can be far more reactive than a real one.", "doubts": ["Some of these results are doubtful; see the notes after them."], "with_the_guest_on_the_face_of_the_wire": {"form": "in place of Co, 0.5 Å beneath the outermost plane of the face of CoSi2, though open to the vacuum", "r²SCAN": {"site_without_the_guest": {"neighbours": "7 Si at a mean 2.28 Å"}, "guest_to_neighbours_A": {"Si": [2.36, 2.36, 2.36, 2.4, 2.4, 2.4, 2.5]}, "largest_move_of_the_host_A": 0.17, "guest_Bader_charge_e": -0.57, "change_in_work_function_eV": -0.03, "segregation_energy_eV": -0.58}, "change_in_work_of_separation_eV_per_guest": {"r²SCAN": -0.38, "PBEsol": -0.35, "RPBE": -0.25}, "at_this_coverage": {"r²SCAN": {"J_m2": -0.07, "percent_of_the_clean_work": -2.3}}, "agreement": "The methods agree on the sign. In r²SCAN, PBEsol and RPBE it lowers the work of separation of the interface. They span 0.13 eV, or 34% of the largest."}, "with_the_guest_on_the_face_of_the_other_material": {"form": "1.1 Å beyond the outermost plane of the face of TaN, with one Co site left empty on the other face", "r²SCAN": {"site_without_the_guest": {"neighbours": "7 Si at a mean 2.28 Å"}, "guest_to_neighbours_A": {"N": [1.96, 1.96, 1.96]}, "largest_move_of_the_host_A": 0.14, "guest_Bader_charge_e": 0.89, "change_in_work_function_eV": -0.95, "segregation_energy_eV": 0.88}, "change_in_work_of_separation_eV_per_guest": {"r²SCAN": 1.07, "PBEsol": 1.15, "RPBE": 1.2}, "at_this_coverage": {"r²SCAN": {"J_m2": 0.2, "percent_of_the_clean_work": 6.4}}, "agreement": "The methods agree on the sign. In r²SCAN, PBEsol and RPBE it raises the work of this parting, which isn't the easiest. They span 0.13 eV, or 11% of the largest."}, "notes_on_the_results": {"doubts": ["The clean CoSi2 parts more easily within itself, so this isn't where the joint would break, and its own atoms may also gain by staying on the other face.", "So its faces are metastable, and the value of a guest that disturbs them is unsure by up to about 1.6 eV."]}}, "structure": {"about": "The lowest form at the interface, relaxed in r²SCAN, in Å, from the guest outwards. The interface is normal to z.", "cell": [[9.396, 3.255, 0.0], [-7.517, 6.51, 0.0], [-0.775, 0.227, 25.058]], "atoms": "Cu 0.00 0.00 0.00; N 1.27 -0.06 1.97; Si -1.86 1.07 -1.01; Si 2.03 0.91 -0.88; Si 0.07 2.36 0.41; Si 0.14 -2.27 -0.82; Si 1.96 -1.20 0.79; Si 0.12 0.06 -2.49; Si -2.17 -0.97 1.01; N -1.61 0.46 2.06; N -0.83 -2.10 1.98; N 0.32 2.71 2.06; Ta 0.01 1.08 3.31; Co -1.63 -3.31 0.30; Co 1.86 3.14 -0.74; Co -2.07 3.11 -0.05; Co -3.68 -0.29 -0.63; Co 0.10 -2.10 -3.11; Ta 0.88 -1.62 3.32; Co 3.82 -0.17 -0.02; Co -1.68 1.19 -3.26; N 2.18 -2.59 1.89; Co 2.00 1.19 -3.12; Co 2.04 -3.36 -0.15; Ta -1.88 -1.04 3.50; Si -3.85 1.64 0.48; Si -1.73 -3.19 -2.28; Si 3.69 2.17 0.37; N -3.40 -1.52 2.17; Ta 2.83 0.58 3.29; N 3.22 2.24 2.03; Si -3.62 -2.50 -0.70; Si -1.74 -1.03 -3.98; Si -1.80 3.30 -2.41; Si 3.80 -2.20 -1.02; Si -0.10 4.43 -0.83; Si 2.01 -3.21 -2.47; Si -3.61 0.18 -2.75; Si 2.00 -1.00 -3.96; Si 3.89 0.03 -2.38; N 4.13 -0.52 1.95; N -2.44 3.42 1.94; Ta -2.77 1.71 3.31; Si 0.14 2.28 -4.04; Si 2.08 3.42 -2.85; N -4.34 1.19 2.06; N 1.25 0.03 4.80; Ta 1.89 3.29 3.31; Ta -0.98 -3.75 3.30; Co -3.60 -2.07 -2.99; N -1.55 0.61 4.84; Ta -0.90 3.84 3.34; N -0.62 -2.15 4.85; Co 0.09 4.44 -3.10; Ta 3.75 -2.12 3.31; Co 3.89 -2.08 -3.24; N 0.32 2.74 4.80; Si 5.40 -1.47 1.06; Si -5.55 1.01 -1.15; Ta -4.68 -0.45 3.36; Si 0.09 -4.20 -4.04; Si 0.13 -2.09 -5.48; Si -3.57 2.31 -4.08; N 2.19 -2.66 4.79; Si -1.72 1.20 -5.56; Si 2.02 1.18 -5.49; Si 3.92 2.20 -4.02; N 3.14 2.22 4.80; N -3.46 -1.57 4.88; N 4.06 -0.48 4.80; N -2.49 3.32 4.79; Ta 0.01 1.13 6.25; Ta 0.95 -1.58 6.25; Co -5.47 1.22 -3.42; Co -1.76 -1.00 -6.25; Ta 5.64 0.10 3.38; N -4.37 1.16 4.80; Co 2.00 -0.99 -6.23; Ta -1.87 -1.03 6.30; Co 0.17 2.30 -6.31; Si -3.61 -2.08 -5.44; Ta 2.82 0.60 6.24; Ta -5.64 2.25 3.30; Si 0.12 0.09 -7.00; Ta -2.81 1.68 6.22; Si 5.77 -0.97 -3.96; Si 0.13 4.45 -5.48; Si 3.90 -2.08 -5.54; N 6.81 -0.99 1.97; Ta 1.88 3.30 6.24; Ta -0.94 -3.76 6.24; Ta -0.93 3.85 6.24; Si -7.31 1.83 0.37; Ta 3.76 -2.11 6.21; Co 0.13 -4.26 -6.31; Co -3.58 2.28 -6.36; N -7.21 1.65 2.06; Co 3.92 2.24 -6.30; N 1.26 0.04 7.70; Ta -4.71 -0.48 6.27; N -1.56 0.58 7.68; Si -1.74 -3.16 -7.05; Si -5.47 1.19 -5.66; Si -3.60 0.09 -7.10; Si 2.02 -3.16 -7.05; N -0.61 -2.12 7.69; Si 3.90 0.07 -7.02; Si -1.71 3.38 -7.10; Si 2.04 3.34 -7.13; N 0.30 2.76 7.69; N 2.20 -2.66 7.65; Ta 5.64 0.06 6.27; N 6.89 -1.03 4.82; Co 5.79 -0.97 -6.25; N -3.44 -1.56 7.71; N 3.13 2.23 7.70; N -2.50 3.31 7.63; Ta -5.64 2.22 6.22; N 4.08 -0.47 7.67; Si -1.77 -0.99 -8.55; N -7.20 1.67 4.78; Si 2.02 -1.04 -8.52; Si 0.12 2.32 -8.59; N -4.39 1.15 7.66; Ta -0.01 1.09 9.19; Co 0.10 0.09 -9.28; Ta 0.97 -1.62 9.19; Ta -1.86 -1.06 9.18; Si 0.14 -4.28 -8.59; Ta 2.83 0.60 9.17; Si -3.60 2.29 -8.63; Ta -2.81 1.65 9.08; Si 3.95 2.28 -8.59; Ta -0.94 -3.75 9.11; Ta 1.84 3.31 9.19; Ta -0.97 3.85 9.17; Co -1.70 -3.16 -9.35; Si 2.01 1.10 -9.76; Ta 3.78 -2.09 9.07; Co 2.00 -3.18 -9.35; Co -3.59 0.13 -9.43; Co 3.94 0.06 -9.32; Co -1.73 3.39 -9.45; Co 2.05 3.34 -9.52; Si 0.15 -2.04 -10.12; Ta -4.69 -0.44 9.20; N 6.89 -1.04 7.68; Si -1.71 1.22 -10.18; Si 5.82 -0.98 -8.56; N 1.27 0.02 10.43; N -7.21 1.67 7.67; N -1.68 0.58 10.54; N 0.25 2.70 10.44; N -0.60 -2.20 10.56; Ta 5.69 0.08 9.19; Si -3.58 -2.05 -10.11; Ta -5.67 2.23 9.13; Si 3.87 -2.09 -10.17; N 2.35 -2.66 10.50; N 3.12 2.24 10.44; N -2.58 3.27 10.35; N 4.13 -0.50 10.40; N -3.45 -1.51 10.58; N -4.40 1.26 10.45; Si 0.20 0.13 -11.55; Si -5.44 1.20 -10.23; Si -2.40 -0.63 11.77; Si -1.65 -3.03 -11.59; Co 2.11 1.44 -11.86; Si 1.93 -3.18 -11.55; Si 1.26 -0.35 12.10; Si 3.96 0.12 -11.57; Si -0.77 -3.83 11.62; Si -3.55 0.21 -11.73; Si -3.97 2.75 11.33; Si -0.37 2.61 12.05; Si -1.75 3.43 -11.74; Si 2.03 3.69 -11.75; Co -1.52 1.25 -12.47; N 6.96 -1.04 10.51; Co 0.21 -2.01 -12.52; Si 3.14 2.50 12.13; N -7.21 1.71 10.54; Si 4.76 -0.68 11.98; Si 7.65 -2.02 -10.22; Co -3.50 -2.04 -12.37; Co 3.65 -2.16 -12.48; Co -6.26 1.56 12.40; Co 6.80 -1.59 12.45"}, "run_times": ["relaxations with the learned potential PET-MAD, which propose the guest's sites, 3 runs (96 to 189 atoms): 48 to 564 s each on 16 vCPUs (AMD EPYC).", "r²SCAN relaxation, 13 runs (96 to 189 atoms): 69 to 1,529 s each on 8 vCPUs (AMD EPYC, Intel Xeon).", "r²SCAN single point, with a search for lower electronic states, in the DFT code, 2 runs (96 atoms): 477 to 494 s each on 8 vCPUs (AMD EPYC).", "PBEsol stresses of the perfect crystal, for its lattice, in the DFT code (3 atoms): 6 s on 16 vCPUs (AMD EPYC).", "PBEsol single point, with a search for lower electronic states, in the DFT code, 2 runs (96 atoms): 231 to 275 s each on 8 vCPUs (AMD EPYC).", "RPBE stresses of the perfect crystal, for its lattice, in the DFT code (3 atoms): 6 s on 16 vCPUs (AMD EPYC).", "RPBE single point, with a search for lower electronic states, in the DFT code, 2 runs (96 atoms): 225 to 416 s each on 8 vCPUs (AMD EPYC, Intel Xeon).", "r²SCAN single point, with a search for lower electronic states, in the DFT code (189 atoms): 3,521 s on 16 vCPUs (Intel Xeon).", "r²SCAN single point, with a search for lower electronic states, in the DFT code, 9 runs (189 atoms): 71 to 333 s each on one H100.", "PBEsol single point, with a search for lower electronic states, in the DFT code, 3 runs (189 atoms): 33 to 53 s each on one H100.", "PBEsol single point, with a search for lower electronic states, in the DFT code, 2 runs (189 atoms): 30 to 63 s each on one H200.", "RPBE single point, with a search for lower electronic states, in the DFT code, 3 runs (189 atoms): 31 to 125 s each on one H100.", "RPBE single point, with a search for lower electronic states, in the DFT code, 2 runs (189 atoms): 41 to 115 s each on one H200.", "r²SCAN relaxation (189 atoms): 17 s on one H200.", "r²SCAN relaxation, 3 runs (189 atoms): 20 to 26 s each on one H100.", "r²SCAN single point, with a search for lower electronic states, in the DFT code (189 atoms): 285 s on one H200."]}